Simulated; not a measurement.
{"formula": "RbIn5S8", "space_group": "C2/m", "property": "Bader charges", "method": {"name": "r²SCAN, with Bader's analysis of the density", "program": "our DFT code", "known_error": "In our tests on over 100 crystals, our DFT code's and VASP's mean charges of an element differed by 0.01 e in the median, and by about 0.3 e at most, in perchlorates, where our DFT code's match a calculation with all the electrons."}, "notes": ["A Bader charge is not an oxidation state: in a salt it's usually smaller, and in an alloy it also counts how the atoms share the space.", "Our own script averages the atoms' charges, and gives any maximum of the density on a bond between two like atoms of a non-metal or metalloid to those atoms.", "The remaining notes are on the crystal's structure and ground state.", "The gap in r²SCAN is typically 20 to 30% too narrow, by our tests."], "structure": {"cell": {"a": 19.122, "b": 3.883, "c": 9.346, "beta": 103.11}, "sites": [["Rb", "2a", 0, 0, 0], ["In", "2d", 0, 0.5, 0.5], ["In", "4i", 0.1484, 0, 0.4224], ["In", "4i", 0.2111, 0, 0.8389], ["S", "4i", 0.0837, 0, 0.6313], ["S", "4i", 0.2634, 0, 0.3469], ["S", "4i", 0.3345, 0, 0.0209], ["S", "4i", 0.4264, 0, 0.705]], "relaxed_in": "r²SCAN", "starting_structure": "a calculated one from the Materials Project"}, "values": {"mean_charges_e": {"Rb": 0.86, "In": 1.43, "S": -1.0}, "mean_basin_volumes_Å3": {"Rb": 29.1, "In": 15.8, "S": 28.8}}, "ground_state": {"method": "r²SCAN", "program": "our DFT code", "energy_above_hull_meV_per_atom": 0, "magnetic_order": "none"}, "run_times": {"this_property": ["Our DFT code, r²SCAN single point with Bader charges (14 atoms, 144 k-points): 10 s on 16 vCPUs (AMD EPYC)."]}}